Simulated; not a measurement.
{"formula": "C15H12N2OS", "space_group": "P-1", "property": "relaxed structure and formation energy", "method": {"name": "r²SCAN+rVV10", "program": "dft", "known_error": "On molecular and organic crystals with hydrogen in our tests, none with a Hubbard U, it put 14 formation energies 0.1 eV per atom below their measured enthalpies, and made volumes 5% too small, on average. Its competing phases and elements may have used any of our builds. Put on one zero, their energies agreed within 0.13 meV per atom in nine of ten, but about one magnetic run in fifty ended in another state."}, "notes": ["The hull is built from a list of measured and predicted phases of these elements, in the same method. Most of those were relaxed by a learned potential and then loosely by DFT, which in a few left the potential's cell as it was.", "The formation energy leaves out zero-point energy, which matters with so much hydrogen, and in our tests those of compounds rich in N–H bonds lay 0.06 to 0.19 eV per atom below their measured enthalpies.", "The cohesive energy is relative to free atoms, and not to free molecules.", "An organic compound can lie far above the hull and still keep, since its bonds change only over high barriers.", "The groups are judged by their atoms' distances, and leave out bonds to metals.", "A label such as C1 counts that element's sites, in the structure's order.", "The formation energy is relative to graphite, H₂ molecules, O₂ molecules, N₂ molecules and orthorhombic S₈.", "Our list of phases has no other structure of this formula, so none was compared.", "In a crystal of molecules, the gap in r²SCAN+rVV10 was typically 35 to 45% narrower than by G₀W₀ in our tests."], "values": {"formation_energy_eV_per_atom": -0.083, "energy_above_hull_meV_per_atom": 175, "cohesive_energy_eV_per_atom": 5.22, "band_gap_eV": 2.82, "gap_is_direct": false, "least_direct_gap_eV": 2.93, "density_g_per_cm3": 1.49, "volume_Å3_per_atom": 9.68, "magnetic_order": "none", "covalent_groups_of_non_metals_per_formula_unit": {"C15H12N2OS": 1}, "dimensions_of_bonding": 0, "is_polar": false, "nearest_neighbours_Å": {"H–N": 1.02, "C–H": 1.08, "C–O": 1.22, "C–N": 1.35, "C–C": 1.38, "C–S": 1.68}, "neighbours": {"C1, C2, C4, C5, C10, C12, C13, C14 and C15": "1 H at 1.08 to 1.09 Å and 2 C at 1.38 to 1.40 Å (C–C–C 119 to 121°)", "C3 and C11": "3 C at 1.39 to 1.51 Å", "C6": "1 N at 1.37 Å and 2 C at 1.40 Å", "C7": "2 N at 1.35 and 1.38 Å (116° apart) and 1 S at 1.68 Å", "C8": "2 H at 1.09 Å (110° apart), 1 N at 1.48 Å and 1 C at 1.51 Å (N–C–C 112°)", "C9": "1 O at 1.22 Å, 1 N at 1.41 Å and 1 C at 1.46 Å", "H1, H2, H3, H4, H5, H6, H7, H8, H10, H11 and H12": "1 C at 1.08 to 1.09 Å", "H9": "1 N at 1.02 Å, facing 1 S at 2.47 Å (N–H···S 152°)", "O": "1 C at 1.22 Å", "N1": "3 C (1 at 1.38, 1 at 1.41 and 1 at 1.48 Å)", "N2": "1 H at 1.02 Å and 2 C at 1.35 and 1.37 Å (C–N–C 125°)", "S": "1 C at 1.68 Å"}, "lowest_mixture_of_other_formulas": [{"formula": "C", "share_of_atoms": 0.468}, {"formula": "(NH4)2S", "space_group": "Fm-3m", "share_of_atoms": 0.355, "formation_energy_eV_per_atom": -0.377, "structure_is_from": "OQMD"}, {"formula": "H2O", "space_group": "R-3", "share_of_atoms": 0.097, "formation_energy_eV_per_atom": -1.067, "structure_is_from": "the Materials Project"}, {"formula": "CH4", "space_group": "I-43m", "share_of_atoms": 0.081, "formation_energy_eV_per_atom": -0.258, "structure_is_from": "the Materials Project"}], "energy_above_that_mixture_meV_per_atom": 175}, "structure": {"cell": {"a": 6.382, "b": 9.5, "c": 10.118, "alpha": 85.35, "beta": 87.76, "gamma": 78.94}, "sites": [["C", "2i", 0.06, 0.3266, 0.0744], ["C", "2i", 0.1074, 0.2438, 0.9662], ["C", "2i", 0.0796, 0.16, 0.556], ["C", "2i", 0.0763, 0.9674, 0.725], ["C", "2i", 0.1422, 0.9837, 0.2519], ["C", "2i", 0.1388, 0.7923, 0.4204], ["C", "2i", 0.1523, 0.599, 0.5925], ["C", "2i", 0.1749, 0.4294, 0.2766], ["C", "2i", 0.1898, 0.2372, 0.4539], ["C", "2i", 0.1869, 0.0382, 0.6291], ["C", "2i", 0.2231, 0.3453, 0.1556], ["C", "2i", 0.2509, 0.864, 0.3242], ["C", "2i", 0.3178, 0.1802, 0.9375], ["C", "2i", 0.4337, 0.2842, 0.1242], ["C", "2i", 0.4815, 0.2021, 0.0156], ["H", "2i", 0.0191, 0.7712, 0.0968], ["H", "2i", 0.0715, 0.5331, 0.2531], ["H", "2i", 0.1035, 0.6222, 0.9038], ["H", "2i", 0.1582, 0.8729, 0.7821], ["H", "2i", 0.2277, 0.0412, 0.1777], ["H", "2i", 0.3231, 0.4453, 0.3178], ["H", "2i", 0.3526, 0.1138, 0.8544], ["H", "2i", 0.355, -0.0007, 0.6078], ["H", "2i", 0.4012, 0.6382, 0.4749], ["H", "2i", 0.4207, 0.826, 0.3095], ["H", "2i", 0.3543, 0.8467, 0.007], ["H", "2i", 0.4415, 0.6991, 0.8124], ["O", "2i", 0.3807, 0.2067, 0.4276], ["N", "2i", 0.0622, 0.3542, 0.3822], ["N", "2i", 0.2425, 0.6738, 0.4948], ["S", "2i", 0.3005, 0.4567, 0.6758]], "relaxed_in": "r²SCAN+rVV10", "before_relaxation": {"source": "a measured one from the Crystallography Open Database", "space_group": "P-1", "cell": {"a": 6.417, "b": 9.724, "c": 10.503, "alpha": 84.84, "beta": 87.56, "gamma": 78.56}, "sites": [["C", "2i", 0.0412, 0.3324, 0.0856], ["C", "2i", 0.0811, 0.2571, 0.978], ["C", "2i", 0.0829, 0.1622, 0.5521], ["C", "2i", 0.0854, 0.9747, 0.7164], ["C", "2i", 0.1296, 0.9752, 0.2572], ["C", "2i", 0.1318, 0.7892, 0.421], ["C", "2i", 0.1509, 0.5993, 0.5889], ["C", "2i", 0.17, 0.4253, 0.2777], ["C", "2i", 0.1891, 0.237, 0.4508], ["C", "2i", 0.1912, 0.0425, 0.6218], ["C", "2i", 0.2074, 0.3459, 0.1596], ["C", "2i", 0.2386, 0.8583, 0.3252], ["C", "2i", 0.2853, 0.197, 0.9441], ["C", "2i", 0.4117, 0.2851, 0.1226], ["C", "2i", 0.45, 0.2107, 0.0158], ["H", "2i", 0.0313, 0.7526, 0.0713], ["H", "2i", 0.0845, 0.5179, 0.2561], ["H", "2i", 0.0975, 0.6262, 0.8923], ["H", "2i", 0.1576, 0.8948, 0.763], ["H", "2i", 0.1996, 0.0217, 0.1926], ["H", "2i", 0.3056, 0.438, 0.3073], ["H", "2i", 0.3111, 0.1468, 0.8719], ["H", "2i", 0.3346, 0.0088, 0.6043], ["H", "2i", 0.3689, 0.6425, 0.4736], ["H", "2i", 0.3822, 0.8254, 0.3075], ["H", "2i", 0.4116, 0.8302, 0.0072], ["H", "2i", 0.4744, 0.7054, 0.8292], ["O", "2i", 0.3777, 0.2055, 0.423], ["N", "2i", 0.061, 0.352, 0.3826], ["N", "2i", 0.2368, 0.6718, 0.4925], ["S", "2i", 0.2996, 0.4587, 0.6668]]}}, "measured": ["Measured at an unlisted temperature: a = 6.417 Å, b = 9.724 Å, c = 10.503 Å, α = 84.84°, β = 87.56° and γ = 78.56° (Yan and Cai, Zeitschrift für Kristallographie - New Crystal Structures, 2017; COD 8106686). The relaxed volume is 6.2% smaller. In the measured cell, the relaxed fractional coordinates put every atom but H within 0.25 Å of its measured place, and every H within 0.43 Å. A measured place of H is often rough, above all where it was found with X-rays, which hardly see H and put it too near the atom that it is bonded to."], "notes_on_the_results": {"notes": ["DFT reaches this structure both by itself and after a learned potential has taken the relaxation's first steps. No distortion of lower symmetry was looked for, except any that an order of spins or orbitals brings, so the crystal may be unstable against one.", "Its volume ends 6% smaller than in the measured structure from which it began. The calculation leaves out thermal and zero-point expansion.", "The strongest bonds, judged by their lengths, form separate C₁₅H₁₂ON₂S groups, and the shortest contact between those is H–H at 2.21 Å. Between atoms other than H it is O–N at 3.01 Å.", "No moments survive from a start with parallel spins.", "The band gap is indirect, from the zone-boundary point k = (0, 0.5, 0.5) to the zone-boundary point k = (0.5, 0, 0). The least direct gap lies at the zone-boundary point k = (0, 0, 0.5). Here k is in the reciprocal axes of the conventional cell."]}, "run_times": {"relaxation_and_ground_state": ["The learned potential PET-MAD, first guess at the structure, which DFT may not use (62 atoms): 43 s on 4 vCPUs (Intel Xeon).", "r²SCAN+rVV10 single point, 2 runs (62 atoms, 18 k-points, spin-polarised): 11 to 13 s each on 16 vCPUs (AMD EPYC).", "r²SCAN+rVV10 relaxation, 4 runs (62 atoms): from 19 s (12 k-points, 11 steps) to 47 s (18 k-points, 14 steps) on 16 vCPUs, summing to 2.1 min.", "r²SCAN+rVV10 single point with band energies, 2 runs (62 atoms, 18 k-points): 16 s (bands at 75 k-points) and 24 s (bands at 60 k-points) on 16 vCPUs (AMD EPYC).", "Together these used 54 vCPU-minutes."]}}